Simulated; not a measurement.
{"property": "capture of carriers at a defect's level", "host": "diamond", "formula": "C", "space_group": "Fd-3m", "defect": "Se on a site of C", "symbol": "Se_C", "level": "(-1/-2)", "method": "Every value is calculated by DFT, and not measured, in our plane-wave PAW DFT code. Each is under its method's name: the screened hybrid HSE06; DD-r²SCAN, which is r²SCAN with a share of 1/ε∞ = 0.173 of unscreened exact exchange; the middle-range hybrid HISS; or plain r²SCAN, whose gap is too narrow. The cell has 216 sites, on r²SCAN's lattice, with a shifted 2×2×2 k-mesh and smooth cutoffs centred on 390 eV (HSE06 and HISS) and 450 eV (DD-r²SCAN and r²SCAN). Each charge's start came from a search of many sites, shapes and spins in r²SCAN and HSE06. HSE06 relaxed those starts. To find two states that a downhill path joins, one charge's structure is then given the other charge and relaxed. Each method relaxed both states at those spins, and followed each along the line through the minima, with closed shells kept unpolarised. Lower electronic states were searched for at both minima's structures, and not at the other points. The points take a looser SCF tolerance than the default, which moved a test's energy by under 0.2 meV. Where the carrier leaves its orbital on the defect, the difference of the two curves is extended as a straight line. Levels have Kumagai and Oba's correction (Phys. Rev. B 89, 195205), and count from that method's own band edges. Cross-sections follow Alkauskas, Yan and Van de Walle (Phys. Rev. B 90, 075202), on each method's anharmonic curves. All take HSE06's electron–phonon coupling with the bands within 26 meV of the edge, uncorrected for the cell's charge, and a point charge's Sommerfeld factor at HSE06's harmonic mean mass. That analysis is by our own code. There is no spin–orbit coupling, dispersion term, vibrational entropy or narrowing of the gap by vibrations.", "lab_check": {"result": "This kind missed most of the marks that were set before it was compared with measurements. Only its levels passed. The figures are HSE06's, mostly for Si, Ge and GaN, and no gate oxide or silicon nitride was checked.", "levels": "Passed in HSE06 and DD-r²SCAN, and missed in the other two. 55 of 57 were found, and missed by 0.13 eV on average (10% of the gap), and by up to 0.67. DD-r²SCAN's missed by 0.13, HISS's by 0.18 and r²SCAN's by 0.28. Differences within a host missed by 0.14 eV, which is 90% of their mean size, though those over 0.2 eV had the right sign in 93% of pairs. The only three in oxides (Ga₂O₃ and ZnO) were all about 0.4 eV too shallow (34 to 71% of their depth). HSE06's gaps of GaN and AlN are 8% too narrow, and the other hybrids' 5 to 16% too wide. Oxides' gaps may be further off.", "relaxation_energies": "Missed. 20 were too large by 0.17 eV on average (53% of the measured mean), as an offset and not a factor, and the other hybrids' were larger still. In GaN about 0.07 eV of that comes from how the measured ones are defined. Changes within a host were good to 28%, and those over 0.1 eV had the right sign in 96% of pairs. Ten phonon energies were 37% too low, largely as they leave out the ions beyond the cell.", "light": "Missed. All 16 energies were too low, by 0.45 eV on average (17%; DD-r²SCAN's missed by 12% and HISS's by 11%) and by up to 1.3 in ZnO, though changes over 0.2 eV within a host all had the right sign. Ten widths in GaN were within 11% on average, but their order was unreliable.", "cross_sections": "Missed badly. 30 of 44 got a value. The 16 that release under three times their relaxation energy were off by a median factor of 10, and by up to 10⁵. The other 14 were off by a median factor of about 6,000, and by up to 10¹⁰ or more, nearly all too low, as were all 7 at attractive centres.", "barriers": "Missed. The cross-sections' own had a value for only 11, which missed by 0.02 eV on average, or as much as their size. Of the 16 classical barriers on the curves, 8 were under 0.1 eV, and the rest were 0.12 to 2.3 eV. So a high barrier or a small cross-section here doesn't show that the real capture is slow."}, "known_error": "A random sample, of 69 levels of 25 defects, was repeated in HSE06 in a cell about twice as large, at one k-point. In gaps over 2 eV the levels moved by 0.3% of the gap on average, the relaxation energies by 1.5% of their mean and the barriers by 5% of theirs. In narrower gaps those were 1.3%, 7% and 27%, the last mostly in a few cases. Cross-sections typically moved under twofold, but at worst by over 10⁵ (in Ge). By the later, fuller set of those repeats, about one in nine distances between the minima, and one in seven Huang–Rhys factors, moved by 10% or more. Searching 26 crossings in all coordinates changed their barriers by about 20% of their mean, and lowered 5 by over 0.1 eV. In a small cell, VASP's HSE06 repeated 172 sums of the two relaxation energies to 0.3% of their mean in the wider gaps, and to 0.5% in the narrower. In one more it ended in another electronic state, and was 55% higher. A barrier that rests on an extended curve is rough. Searching 47 defects again, with three times the random moves, found a state that was over 0.1 eV lower at 5 of their 154 stable charges (3%), all in oxides.", "definitions": "Q is the mass-weighted distance along the straight line from the higher charge's minimum (x = 0) to the lower's (x = 1). A charge's relaxation energy is its energy at the other's structure above its own minimum. Its phonon energy is from the cell's curvature along Q about that minimum, and its Huang–Rhys factor counts the phonons in its relaxation. A barrier on the curves is the least classical energy at which the two states meet, with the carrier at its band's edge. Tunnelling or a crossing off the line can make a real activation energy far lower, and a repulsive centre's field adds to it. Marcus's is (released − λ)²/4λ, for the mean relaxation energy λ, where the two are within twofold. A capture is inverted if it releases more than the final charge's relaxation energy. Light's energies are vertical ones, between the level and that band's edge. They're given where they lie in the gap and both charges keep the carrier on the defect, and don't show that it glows. A width is at half height, for a Gaussian. It takes one vibration along the line for all those in the cell, and so is narrower than they would give wherever soft and stiff ones both take part. A cross-section is for direct capture by many phonons alone, into one final structure, and is the coefficient over √(3kT/m), with the density-of-states mass. It leaves out capture through excited or hydrogen-like states, other vibrations, Auger capture and light, so a real one can be far larger. The carrier is taken to be in its band, though many oxides trap holes by themselves. A host's atom between the sites, with an empty site beside it, has sometimes just swung aside by about 1 Å, with its bonds whole. A small v is a vacancy.", "notes_with_values_in_HSE06_unless_they_name_another_method": ["Some of these results are doubtful; see the notes after them."], "band_gap_eV": {"HSE06": 5.29, "DD-r²SCAN": 5.59, "HISS": 6.02, "r²SCAN": 4.36}, "level_above_valence_band_eV": {"HSE06": 4.99, "DD-r²SCAN": 5.11, "HISS": 5.5, "r²SCAN": 4.34}, "distance_between_the_minima_u½Å": {"HSE06": 1.93, "DD-r²SCAN": 1.87, "HISS": 2.0, "r²SCAN": 1.85}, "longest_move_of_an_atom_Å": {"HSE06": 0.29, "DD-r²SCAN": 0.29, "HISS": 0.32, "r²SCAN": 0.28}, "states": [{"charge": -1, "net_spin_μB": 1, "structure_in_HSE06": "One Se lies 0.32 Å from a 4-fold site of C, with 7 C at 1.85 to 2.36 Å. One C lies between the sites, with 3 C at 1.36 to 1.61 Å and 1 Se at 2.25 Å. A 4-fold site of C is empty, 1.22 Å from the Se and 1.12 Å from the C. Those two atoms are 2.25 Å apart. Of the host's other atoms, these have drawn apart: C–C from 1.54 to 2.23 Å.", "relaxation_energy_eV": {"HSE06": 0.65, "DD-r²SCAN": 0.62, "HISS": 0.74, "r²SCAN": 0.54}, "phonon_energy_meV": {"HSE06": 55, "DD-r²SCAN": 57, "HISS": 63, "r²SCAN": 50}, "Huang_Rhys_factor": {"HSE06": 12.0, "DD-r²SCAN": 11.0, "HISS": 12.0, "r²SCAN": 11.0}}, {"charge": -2, "net_spin_μB": 0, "structure_in_HSE06": "One Se lies 0.44 Å from a 4-fold site of C, with 7 C at 1.89 to 2.26 Å. One C lies 0.92 Å from a 4-fold site of C, with 3 C at 1.35 to 1.42 Å and 1 Se at 2.25 Å. A 4-fold site of C is empty, 1.11 Å from the Se and 1.28 Å from the C. Those two atoms are 2.25 Å apart. Of the host's other atoms, these have drawn apart: C–C from 1.54 to 2.27 Å and C–C from 1.54 to 2.14 Å.", "relaxation_energy_eV": {"HSE06": 0.69, "DD-r²SCAN": 0.7, "HISS": 0.77, "r²SCAN": 0.63}, "phonon_energy_meV": {"HSE06": 53, "DD-r²SCAN": 55, "HISS": 56, "r²SCAN": 53}, "Huang_Rhys_factor": {"HSE06": 13.0, "DD-r²SCAN": 13.0, "HISS": 14.0, "r²SCAN": 12.0}}], "electron_capture": {"reaction": "Se_C(-1) + e⁻ → Se_C(-2)", "centre": "repulsive", "energy_released_eV": {"HSE06": 0.31, "DD-r²SCAN": 0.48, "HISS": 0.52, "r²SCAN": 0.02}, "barrier_on_the_curves_eV": {"HSE06": 0.09, "DD-r²SCAN": 0.04, "HISS": 0.05}, "Marcus's_barrier_eV": {"HSE06": 0.05, "DD-r²SCAN": 0.01, "HISS": 0.02, "r²SCAN": 0.14}, "absorbed_light_that_frees_the_carrier_eV": {"HSE06": 0.96, "DD-r²SCAN": 1.1, "HISS": 1.26, "r²SCAN": 0.56}, "direct_multiphonon_cross_section_at_300_K_cm²": {"HSE06": 9.5e-19, "DD-r²SCAN": 9.4e-18, "HISS": 7.6e-18, "r²SCAN": 1.2e-20}, "its_range_among_the_hybrids_in_decades": 1.0, "in_HSE06": {"coupling_eV_per_u½Å": 0.1, "coupling_taken_at": "Se_C(-2)", "Sommerfeld_factor_at_300_K": 0.00065, "coefficient_at_300_K_cm³_per_s": 1.6e-11, "cross_section_cm²": {"150 K": 3e-20, "450 K": 5.2e-18}, "its_activation_energy_near_300_K_eV": 0.12}}, "hole_capture": {"reaction": "Se_C(-2) + h⁺ → Se_C(-1)", "centre": "attractive", "energy_released_eV": {"HSE06": 4.99, "DD-r²SCAN": 5.11, "HISS": 5.5, "r²SCAN": 4.34}, "barrier_on_the_curves_eV": {"HSE06": "not found, as the level stops moving", "DD-r²SCAN": "not found, as the level stops moving", "HISS": "not found, as the level stops moving", "r²SCAN": "not found, as the level stops moving"}, "Marcus's_barrier_eV": {"HSE06": "over 2.5", "DD-r²SCAN": "over 2.5", "HISS": "over 2.5", "r²SCAN": "over 2.5"}, "emitted_light_eV": {"HSE06": 4.34, "DD-r²SCAN": 4.49, "HISS": 4.76, "r²SCAN": 3.8}, "its_width_at_0_K_eV": {"HSE06": 0.23, "DD-r²SCAN": 0.22, "HISS": 0.21, "r²SCAN": 0.22}, "no_cross_section": "The curves give none."}, "agreement_between_methods": {"the_level_lies": {"in the gap's upper half": "HSE06, DD-r²SCAN, HISS and r²SCAN"}, "the_electron's_capture_is": {"not inverted": "HSE06, DD-r²SCAN, HISS and r²SCAN"}, "the_hole's_capture_is": {"inverted": "HSE06, DD-r²SCAN, HISS and r²SCAN"}, "range_of_λ_among_the_hybrids_as_percent_of_its_mean": 14}, "atoms_in_HSE06": {"orbital_that_takes_the_carrier": "By Löwdin's projections at x = 0.5 and one k-point, which can make like atoms differ, it has 24% on C1 (mostly p), 14% on C9 (mostly p), 10% on C5 (mostly p), 7% on Se1 (mostly p) and 6% on C4 (mostly p), and 6% on the half of the atoms that is furthest from the defect.", "bonds_and_near_distances_that_change_most_Å_from_-1_to_-2": ["C9–C4 1.683 → 2.137", "C4–C1 1.608 → 1.409", "C4–Se1 2.355 → 2.248", "C5–Se1 2.360 → 2.263", "C11–C9 1.564 → 1.501", "C10–C9 1.581 → 1.519"], "columns": "atom | place at x = 0, in Å from the defect's middle | move to x = 1, in Å | moments at x = 0 and 1, in μB", "nearest_atoms": ["C1 | 0.29 0.68 0.83 | -0.10 0.00 0.19 | 0.26 0.00", "Se1 | -0.51 -0.69 -0.76 | 0.08 0.05 0.07 | 0.09 0.00", "C2 | -1.05 0.64 0.59 | -0.04 0.03 0.03 | 0.03 0.00", "C3 | 0.48 1.78 1.75 | -0.01 0.04 0.05 | 0.03 0.00", "C4 | 1.06 -0.72 0.99 | -0.19 0.17 0.14 | 0.03 0.00", "C5 | 1.14 0.99 -0.97 | 0.00 -0.03 -0.06 | 0.10 0.00", "C6 | -1.68 0.11 -1.96 | 0.02 -0.01 0.02 | 0.03 0.00", "C7 | -1.70 -1.88 0.03 | 0.01 0.01 -0.01 | 0.04 0.00", "C8 | 0.27 -1.89 -1.98 | 0.03 0.02 0.02 | 0.00 0.00", "C9 | 1.96 -1.70 -0.05 | 0.09 -0.11 -0.09 | 0.04 0.00", "C10 | 1.11 -2.66 -0.96 | 0.04 -0.02 -0.02 | 0.00 0.00", "C11 | 2.86 -2.63 0.83 | 0.02 -0.02 -0.04 | 0.01 0.00"]}, "curves_in_HSE06": {"columns": "x | Q in u½Å | the cell's energy in eV above its own minimum, of Se_C(-1) | of Se_C(-2). Brackets mark a point that the curve leaves out, as one charge's electrons are changing their state there or before it, and a dash one that wasn't obtained.", "points": ["-0.97 | -1.87 | 2.669 | (3.898)", "-0.78 | -1.50 | 1.458 | 2.660", "-0.56 | -1.08 | 0.642 | 1.761", "-0.38 | -0.73 | 0.250 | 1.264", "0.00 | 0.00 | 0.000 | 0.693", "0.25 | 0.48 | 0.068 | 0.448", "0.50 | 0.97 | 0.226 | 0.235", "0.75 | 1.45 | 0.425 | 0.068", "1.00 | 1.93 | 0.649 | 0.000", "1.37 | 2.65 | 1.095 | 0.201", "1.63 | 3.14 | 1.596 | 0.632", "1.90 | 3.67 | (2.428) | 1.433", "2.16 | 4.18 | (3.640) | 2.636"]}, "host_crystal": {"primitive_cell_Å": ["0.0000 1.7799 -1.7799", "-1.7799 -1.7799 0.0000", "0.0000 1.7799 1.7799"], "supercell_matrix": [[-3, 0, 3], [-3, 0, -3], [-3, -6, -3]], "nearest_image_Å": 10.7, "means_over_directions_in_r²SCAN": {"optical_permittivity": 5.78, "static_permittivity": 5.78}, "masses_of_one_band_and_valley_in_HSE06": {"electron": {"density_of_states": 0.48, "harmonic_mean": 0.37}, "hole": {"density_of_states": 0.61, "harmonic_mean": 0.33}}}, "notes_on_the_results": {"notes_with_values_in_HSE06_unless_they_name_another_method": ["This Se_C(-1) lies 0.29 eV above the lowest that was found at that charge, and so is metastable. The level between the two charges' lowest states is at 5.27 eV from the valence band's edge.", "In HSE06, DD-r²SCAN, HISS and r²SCAN the level stops moving along the line before it reaches the valence band. An excited state, which an extended curve may follow, or other motions could still take it there, so this doesn't show that holes are captured slowly.", "In DD-r²SCAN and HISS the carrier moves to other atoms on the way to the valence band, and the curves follow it. Its first orbital might still reach the band."]}, "run_times": ["HSE06 relaxation and search for lower electronic states in our DFT code, 4 runs (216 atoms): 28 to 43 s each on one H100.", "HSE06 in our DFT code: both charges' relaxations, the points of both curves, and the searches for lower electronic states (216 atoms): 175 s on one H100.", "HSE06 relaxation of the perfect supercell, and band edges in the primitive cell, in our DFT code (216 atoms): 9 s on one H200.", "HSE06 electron–phonon couplings with the band edges in our DFT code (216 atoms): 117 s on one H100.", "DD-r²SCAN in our DFT code: both charges' relaxations, the points of both curves, and the searches for lower electronic states (216 atoms): 244 s on one H100.", "DD-r²SCAN relaxation of the perfect supercell, and band edges in the primitive cell, in our DFT code (216 atoms): 23 s on one H200.", "HISS in our DFT code: both charges' relaxations, the points of both curves, and the searches for lower electronic states (216 atoms): 216 s on one H100.", "HISS relaxation of the perfect supercell, and band edges in the primitive cell, in our DFT code (216 atoms): 27 s on one H200.", "r²SCAN in our DFT code: both charges' relaxations, the points of both curves, and the searches for lower electronic states (216 atoms): 1,181 s on 32 vCPUs (AMD EPYC 9755).", "r²SCAN relaxation of the perfect supercell, and band edges in the primitive cell, in our DFT code (216 atoms): 22 s on 32 vCPUs (AMD EPYC)."]}